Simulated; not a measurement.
{"formula": "MgNi2Sn", "space_group": "Fm-3m", "property": "Raman spectrum", "method": {"name": "harmonic modes at Γ, from force constants by perturbation theory in r²SCAN", "program": "The DFT code, with our own scripts for the modes and their symmetries", "known_error": "In our tests on 8 metals, half of 23 measured Raman lines were met within 2.1%, but three were 13 to 15% off."}, "notes": ["The lines' areas aren't calculated.", "The k-points can move a metal's low modes far: in our tests a denser mesh raised one by half in one metal, and made a large imaginary one real in another.", "The values leave out spin–orbit coupling."], "caution": "Some of these results are doubtful; see the notes after them.", "structure": {"cell": {"a": 6.11}, "sites": [["Mg", "4a", 0, 0, 0], ["Ni", "8c", 0.25, 0.25, 0.25], ["Sn", "4b", 0.5, 0.5, 0.5]], "relaxed_in": "r²SCAN", "starting_structure": "a measured one from the Crystallography Open Database"}, "values": {"lines_allowed_by_symmetry": 1, "strongest_line_cm-1": 129, "strongest_line_percent_of_area": null, "strongest_line_efficiency_1e-9_per_cm_per_sr": null, "total_efficiency_1e-9_per_cm_per_sr": null, "lines": [{"frequency_cm-1": 129, "symmetry": "T2g", "kinetic_energy_and_motion": "Ni 100%"}], "optical_modes_by_where_symmetry_allows_them": {"Raman": "T2g", "infrared": "2T1u"}}, "ground_state": {"method": "r²SCAN", "program": "dft", "energy_above_hull_meV_per_atom": 14, "magnetic_order": "none"}, "notes_on_the_results": {"notes": ["In r²SCAN the crystal has no gap, so any laser would be in resonance.", "A separate calculation of its harmonic spectrum, by frozen waves, found no imaginary mode at its own wavevectors."]}, "run_times": {"this_property": ["r²SCAN DFPT Γ-point phonons with their ground state (4 atoms, 15×15×15 k-mesh): 2.0 min on 16 vCPUs (AMD EPYC)."]}}